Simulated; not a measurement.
{"formula": "HgNp(SO4)2", "space_group": "P-3m1", "property": "effective masses", "method": {"name": "r²SCAN+rVV10 without spin–orbit coupling or phonons, as the bare bands' conductivity masses, averaged over each edge's carriers at 300 K", "program": "The DFT code and BoltzTraP2 26.3.1"}, "notes": ["A carrier's mass is the harmonic mean over directions.", "The distance to the next band is the least at one k-point, among the states within 0.1 eV of the edge.", "The masses are averaged over magnetic domains.", "The moments are held in their order, which a real crystal may have lost at 300 K. Another order, even of nearly the same energy, can halve or double a heavy mass.", "Values are capped at 50 mₑ. A heavier mass is only rough, and the interpolation's noise can make it far too light.", "In reality an actinide's 5f bands are much changed by spin–orbit coupling and by correlation, which are left out, so the figures for any edge that is made of them are only a rough guide.", "The remaining notes are on the crystal's structure and ground state.", "A partly filled 5f shell has several states in r²SCAN, and a calculation can end in one that is up to 0.1 eV per atom above the lowest, with another gap and another ranking of the magnetic orders.", "The ground state's moments on neptunium are the spins alone, without the orbital moments that spin–orbit coupling brings. The real moments on neptunium, and their order, may be quite different, or they may vanish.", "r²SCAN puts the filled 5f levels of neptunium too high and the empty ones too low, so the real gap may be much wider than r²SCAN's, as it was by 1.5 to 2 eV in our tests of three dioxides.", "r²SCAN+rVV10 can choose the wrong magnetic order, or give one to a crystal that really has none."], "caution": "Some of these results are doubtful; see the notes after them.", "structure": {"cell": {"a": 5.755, "c": 7.158}, "sites": [["Hg", "1a", 0, 0, 0], ["Np", "1b", 0, 0, 0.5], ["S", "2d", "1/3", "2/3", 0.2643], ["O", "2d", "1/3", "2/3", 0.0655], ["O", "6i", 0.195, 0.805, 0.3453]], "relaxed_in": "r²SCAN+rVV10", "starting_structure": "a calculated one from the Alexandria database"}, "values": {"electron_mass_mₑ": 6.5, "electron_masses_by_direction_mₑ": {"in the ab plane": 4.3, "along c": "over 50"}, "electron_density_of_states_mass_mₑ": 9.6, "effective_density_of_conduction_states_at_300_K_per_cm3": 7.4e+20, "distance_to_the_next_conduction_band_of_its_spin_eV": 0.04, "hole_mass_mₑ": 4.5, "hole_masses_by_direction_mₑ": {"in the ab plane": 4.1, "along c": 5.6}, "hole_density_of_states_mass_mₑ": 6.0, "effective_density_of_valence_states_at_300_K_per_cm3": 3.6e+20, "distance_to_the_next_valence_band_of_its_spin_eV": 0.0}, "ground_state": {"method": "r²SCAN+rVV10", "program": "dft", "energy_above_hull_meV_per_atom": 60, "magnetic_order": "antiferromagnetic"}, "notes_on_the_results": {"notes": ["Electrons: 4.33 mₑ in the ab plane and 440 along c, with a harmonic mean of 6.47. Their density-of-states mass, with all bands and valleys, is 9.57 mₑ. At the edge's own wavevector, the next band of its spin lies 0.16 eV higher. Among the states within 0.1 eV of the edge, that vertical distance falls to about 0.04 eV.", "The gap of these bands, 0.73 eV, is well under HSE06's, 1.58, so their edges may be other states than the real ones, or have other shapes.", "The magnetic cell is twice as large as the crystal's primitive cell. That folds the bands, so the next band can be the same one, brought from another wavevector.", "The remaining notes are on the crystal's structure and ground state.", "The crystal's relaxation moved far from the starting structure.", "The crystal's strongest bonds, judged by their lengths, formed layers before its relaxation, and now form a three-dimensional network."], "on_the_method": {"known_error": "We have no test on magnets or on bands as narrow as its electrons' and holes', whose masses depend strongly on the functional, and whose real carriers often hop as small polarons."}}, "run_times": {"this_property": ["r²SCAN+rVV10 single point with band energies, 7 runs (24 atoms, 96 k-points, spin-polarised): from 2.2 min (bands at 72 k-points) to 3.7 min (bands at 265 k-points) on 16 vCPUs (Intel Xeon), summing to 21 min.", "BoltzTraP2, band interpolation and Boltzmann transport (24 atoms, 12 bands, 613 irreducible k-points): 20 s on 4 vCPUs (AMD EPYC).", "Together these used 5.7 vCPU-hours."]}}